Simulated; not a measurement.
{"material": "amorphous La₀.₅Sc₀.₅O₀.₉₁N₀.₃₉ on GaN", "family": "amorphous insulators on GaN and silicon carbide", "design": {"channel": "GaN", "host": "La", "guest": "Sc", "share": 0.5, "nitrogen": 0.3}, "what": "one periodic stack of amorphous La₀.₅Sc₀.₅O₀.₉₁N₀.₃₉ and GaN(0001), with two interfaces", "formula": "Ga120La23Sc23H18N140O48", "method": "Quenched from the melt with the learned potential PET-MAD, and partly relaxed in r²SCAN with the channel's inner planes held. The barriers use this stack's line-up, HSE06 edges for the channel, and dielectric-dependent PBE0 edges for the vibrating glass. The channel is two mirrored halves, whose backs are capped with hydrogen and face each other across a gap.", "check_against_measurements": {"summary": "Barriers for holes were compared with 18 photoemission values from three groups, mostly of simple oxides on GaN. A change of insulator within one group's values was 0.63 eV off, against 1.03 eV for predicting no change, but among the metal oxides alone it was hardly better than predicting no change. Barriers for electrons failed the same check (1.6 eV off, no better than no change), and oxynitrides, the interface's own dipole and the other properties are unchecked.", "properties": {"barrier for holes": {"bar": "missed, with an error in a change of 0.63 eV, where 0.5 was allowed and predicting no change gives 1.03", "least_change_taken_as_resolved": "0.65 eV"}}, "failed": {"barrier for electrons": "an error in a change of 1.63 eV, against a bar of 0.50 and 1.60 for predicting no change"}}, "known_limit": "Against 12 measured cases on GaN and SiC, ten of this method's conduction edges were within about 0.8 eV, as often high as low. MgO's was about 3 eV too low, and that of an oxide of Al and Ti 1.5 eV too high. So a change in the barrier for electrons between insulators was no better than predicting none.", "caveats": ["By our own rule, a cell is partly crystallised if its cations' strongest Bragg peak is over half a perfect crystal's. Glassy ones have 0.15 to 0.4 of it, and some lie between.", "The hybrid's gaps of these glasses can miss those of real films by about 2 eV either way. Silica's is 9.9 eV against a measured 8.9 (Afanas'ev and Stesmans, 2000), and MgO's barriers on GaN are 2.3 eV for holes and 0.1 for electrons, against a measured 1.2 and 2.8 (Supardan and colleagues, 2019)."], "against_photoemission": "This very pair wasn't compared. In the check's La₂O₃ on GaN, the barrier for holes is 0.97 eV below one group's measured value. Nitrogen moves the valence edge, and this design may miss by another amount.", "quench_ps": 13.8, "partly_crystallised": false, "strongest_bragg_peak_of_the_cations": 0.339, "barriers_ev": {"electrons": 1.166, "holes": -0.718}, "r2scan_gap_at_one_k_point_ev": 1.412, "largest_force_left_ev_angstrom": 0.142, "structure_from_learned_potential": {"lattice_angstrom": [[9.567, 5.524, 0.0], [-9.567, 5.524, 0.0], [0.0, 0.0, 48.253]], "sites_fractional": [["Ga", 0.9996, 0.4991, 0.5818], ["Ga", 0.1735, 0.8302, 0.5828], ["Ga", 0.0083, 0.0035, 0.5821], ["Ga", 0.1756, 0.356, 0.5807], ["Ga", 0.3235, 0.6432, 0.5828], ["Ga", 0.3331, 0.168, 0.5816], ["Ga", 0.5048, 0.4996, 0.5789], ["Ga", 0.6652, 0.8296, 0.585], ["Ga", 0.4986, 0.9981, 0.5835], ["Ga", 0.6716, 0.3332, 0.5736], ["Ga", 0.833, 0.6702, 0.5804], ["Ga", 0.8412, 0.1619, 0.5813], ["N", 0.1665, 0.6621, 0.5683], ["N", 0.3359, 0.002, 0.5689], ["N", 0.17, 0.1774, 0.5694], ["N", 0.3448, 0.5008, 0.5642], ["N", 0.4938, 0.8266, 0.5716], ["N", 0.5029, 0.3299, 0.5672], ["N", 0.668, 0.6703, 0.5675], ["N", 0.8339, 0.9929, 0.5689], ["N", 0.6707, 0.1631, 0.5691], ["N", 0.8356, 0.5029, 0.5673], ["N", 0.0066, 0.8343, 0.5693], ["N", 0.9992, 0.3338, 0.5679], ["Ga", 0.1673, 0.6665, 0.5279], ["Ga", 0.3336, 0.9999, 0.5281], ["Ga", 0.1669, 0.1686, 0.5281], ["Ga", 0.3342, 0.5005, 0.5256], ["Ga", 0.4989, 0.8312, 0.5292], ["Ga", 0.4983, 0.3329, 0.5263], ["Ga", 0.6666, 0.668, 0.5274], ["Ga", 0.8331, 0.9977, 0.5281], ["Ga", 0.6669, 0.1638, 0.527], ["Ga", 0.8359, 0.5025, 0.5264], ["Ga", 0.0017, 0.834, 0.5281], ["Ga", 0.0001, 0.3336, 0.5274], ["N", 0.0, 0.5, 0.5144], ["N", 0.1667, 0.8333, 0.5144], ["N", 0.0, 0.0, 0.5144], ["N", 0.1667, 0.3333, 0.5144], ["N", 0.3333, 0.6667, 0.5144], ["N", 0.3333, 0.1667, 0.5144], ["N", 0.5, 0.5, 0.5144], ["N", 0.6667, 0.8333, 0.5144], ["N", 0.5, 0.0, 0.5144], ["N", 0.6667, 0.3333, 0.5144], ["N", 0.8333, 0.6667, 0.5144], ["N", 0.8333, 0.1667, 0.5144], ["Ga", 0.0, 0.5, 0.4738], ["Ga", 0.1667, 0.8333, 0.4738], ["Ga", 0.0, 0.0, 0.4738], ["Ga", 0.1667, 0.3333, 0.4738], ["Ga", 0.3333, 0.6667, 0.4738], ["Ga", 0.3333, 0.1667, 0.4738], ["Ga", 0.5, 0.5, 0.4738], ["Ga", 0.6667, 0.8333, 0.4738], ["Ga", 0.5, 0.0, 0.4738], ["Ga", 0.6667, 0.3333, 0.4738], ["Ga", 0.8333, 0.6667, 0.4738], ["Ga", 0.8333, 0.1667, 0.4738], ["N", 0.1667, 0.6667, 0.4606], ["N", 0.3333, 1.0, 0.4606], ["N", 0.1667, 0.1667, 0.4606], ["N", 0.3333, 0.5, 0.4606], ["N", 0.5, 0.8333, 0.4606], ["N", 0.5, 0.3333, 0.4606], ["N", 0.6667, 0.6667, 0.4606], ["N", 0.8333, 1.0, 0.4606], ["N", 0.6667, 0.1667, 0.4606], ["N", 0.8333, 0.5, 0.4606], ["N", 0.0, 0.8333, 0.4606], ["N", 1.0, 0.3333, 0.4606], ["Ga", 0.1667, 0.6667, 0.42], ["Ga", 0.3333, 1.0, 0.42], ["Ga", 0.1667, 0.1667, 0.42], ["Ga", 0.3333, 0.5, 0.42], ["Ga", 0.5, 0.8333, 0.42], ["Ga", 0.5, 0.3333, 0.42], ["Ga", 0.6667, 0.6667, 0.42], ["Ga", 0.8333, 1.0, 0.42], ["Ga", 0.6667, 0.1667, 0.42], ["Ga", 0.8333, 0.5, 0.42], ["Ga", 0.0, 0.8333, 0.42], ["Ga", 1.0, 0.3333, 0.42], ["N", 0.0, 0.5, 0.4067], ["N", 0.1667, 0.8333, 0.4067], ["N", 0.0, 0.0, 0.4067], ["N", 0.1667, 0.3333, 0.4067], ["N", 0.3333, 0.6667, 0.4067], ["N", 0.3333, 0.1667, 0.4067], ["N", 0.5, 0.5, 0.4067], ["N", 0.6667, 0.8333, 0.4067], ["N", 0.5, 0.0, 0.4067], ["N", 0.6667, 0.3333, 0.4067], ["N", 0.8333, 0.6667, 0.4067], ["N", 0.8333, 0.1667, 0.4067], ["Ga", 0.0, 0.5, 0.3662], ["Ga", 0.1667, 0.8333, 0.3662], ["Ga", 0.0, 0.0, 0.3662], ["Ga", 0.1667, 0.3333, 0.3662], ["Ga", 0.3333, 0.6667, 0.3662], ["Ga", 0.3333, 0.1667, 0.3662], ["Ga", 0.5, 0.5, 0.3662], ["Ga", 0.6667, 0.8333, 0.3662], ["Ga", 0.5, 0.0, 0.3662], ["Ga", 0.6667, 0.3333, 0.3662], ["Ga", 0.8333, 0.6667, 0.3662], ["Ga", 0.8333, 0.1667, 0.3662], ["N", 0.1667, 0.6667, 0.3529], ["N", 0.3333, 1.0, 0.3529], ["N", 0.1667, 0.1667, 0.3529], ["N", 0.3333, 0.5, 0.3529], ["N", 0.5, 0.8333, 0.3529], ["N", 0.5, 0.3333, 0.3529], ["N", 0.6667, 0.6667, 0.3529], ["N", 0.8333, 1.0, 0.3529], ["N", 0.6667, 0.1667, 0.3529], ["N", 0.8333, 0.5, 0.3529], ["N", 0.0, 0.8333, 0.3529], ["N", 1.0, 0.3333, 0.3529], ["H", 0.3333, 1.0, 0.3318], ["H", 0.1667, 0.1667, 0.3318], ["H", 0.3333, 0.5, 0.3318], ["H", 0.5, 0.8333, 0.3318], ["H", 0.6667, 0.6667, 0.3318], ["H", 0.6667, 0.1667, 0.3318], ["H", 0.8333, 0.5, 0.3318], ["H", 0.0, 0.8333, 0.3318], ["H", 1.0, 0.3333, 0.3318], ["Ga", 0.9978, 0.4998, 0.9978], ["Ga", 0.1587, 0.8255, 0.998], ["Ga", 0.0141, 0.0191, 0.9947], ["Ga", 0.1674, 0.3472, 0.9977], ["Ga", 0.3479, 0.6796, 0.0022], ["Ga", 0.3375, 0.1666, 0.9996], ["Ga", 0.4964, 0.4986, 0.0012], ["Ga", 0.6769, 0.8396, 0.9967], ["Ga", 0.4976, 0.999, 0.0096], ["Ga", 0.669, 0.3391, 0.0086], ["Ga", 0.8261, 0.6677, 0.9962], ["Ga", 0.8256, 0.1633, 0.0012], ["N", 0.1675, 0.665, 0.0122], ["N", 0.3267, 0.9942, 0.0128], ["N", 0.1767, 0.18, 0.0122], ["N", 0.335, 0.5066, 0.0141], ["N", 0.5156, 0.843, 0.0156], ["N", 0.4996, 0.3331, 0.0145], ["N", 0.6641, 0.668, 0.0127], ["N", 0.841, 0.0046, 0.0122], ["N", 0.6629, 0.1692, 0.0158], ["N", 0.8365, 0.5063, 0.013], ["N", 0.9976, 0.8377, 0.0103], ["N", 0.9941, 0.3334, 0.0124], ["Ga", 0.1664, 0.6664, 0.0532], ["Ga", 0.3292, 0.999, 0.0547], ["Ga", 0.1663, 0.168, 0.0527], ["Ga", 0.3328, 0.4997, 0.0541], ["Ga", 0.5026, 0.8318, 0.0556], ["Ga", 0.4977, 0.3333, 0.0552], ["Ga", 0.6671, 0.6675, 0.0531], ["Ga", 0.8348, 0.9993, 0.0528], ["Ga", 0.6685, 0.1673, 0.0565], ["Ga", 0.8371, 0.5044, 0.0544], ["Ga", 0.9989, 0.8348, 0.0519], ["Ga", 0.0003, 0.3339, 0.0532], ["N", 0.0, 0.5, 0.0671], ["N", 0.1667, 0.8333, 0.0671], ["N", 0.0, 0.0, 0.0671], ["N", 0.1667, 0.3333, 0.0671], ["N", 0.3333, 0.6667, 0.0671], ["N", 0.3333, 0.1667, 0.0671], ["N", 0.5, 0.5, 0.0671], ["N", 0.6667, 0.8333, 0.0671], ["N", 0.5, 0.0, 0.0671], ["N", 0.6667, 0.3333, 0.0671], ["N", 0.8333, 0.6667, 0.0671], ["N", 0.8333, 0.1667, 0.0671], ["Ga", 0.0, 0.5, 0.1076], ["Ga", 0.1667, 0.8333, 0.1076], ["Ga", 0.0, 0.0, 0.1076], ["Ga", 0.1667, 0.3333, 0.1076], ["Ga", 0.3333, 0.6667, 0.1076], ["Ga", 0.3333, 0.1667, 0.1076], ["Ga", 0.5, 0.5, 0.1076], ["Ga", 0.6667, 0.8333, 0.1076], ["Ga", 0.5, 0.0, 0.1076], ["Ga", 0.6667, 0.3333, 0.1076], ["Ga", 0.8333, 0.6667, 0.1076], ["Ga", 0.8333, 0.1667, 0.1076], ["N", 0.1667, 0.6667, 0.1209], ["N", 0.3333, 1.0, 0.1209], ["N", 0.1667, 0.1667, 0.1209], ["N", 0.3333, 0.5, 0.1209], ["N", 0.5, 0.8333, 0.1209], ["N", 0.5, 0.3333, 0.1209], ["N", 0.6667, 0.6667, 0.1209], ["N", 0.8333, 1.0, 0.1209], ["N", 0.6667, 0.1667, 0.1209], ["N", 0.8333, 0.5, 0.1209], ["N", 0.0, 0.8333, 0.1209], ["N", 1.0, 0.3333, 0.1209], ["Ga", 0.1667, 0.6667, 0.1615], ["Ga", 0.3333, 1.0, 0.1615], ["Ga", 0.1667, 0.1667, 0.1615], ["Ga", 0.3333, 0.5, 0.1615], ["Ga", 0.5, 0.8333, 0.1615], ["Ga", 0.5, 0.3333, 0.1615], ["Ga", 0.6667, 0.6667, 0.1615], ["Ga", 0.8333, 1.0, 0.1615], ["Ga", 0.6667, 0.1667, 0.1615], ["Ga", 0.8333, 0.5, 0.1615], ["Ga", 0.0, 0.8333, 0.1615], ["Ga", 1.0, 0.3333, 0.1615], ["N", 0.0, 0.5, 0.1747], ["N", 0.1667, 0.8333, 0.1747], ["N", 0.0, 0.0, 0.1747], ["N", 0.1667, 0.3333, 0.1747], ["N", 0.3333, 0.6667, 0.1747], ["N", 0.3333, 0.1667, 0.1747], ["N", 0.5, 0.5, 0.1747], ["N", 0.6667, 0.8333, 0.1747], ["N", 0.5, 0.0, 0.1747], ["N", 0.6667, 0.3333, 0.1747], ["N", 0.8333, 0.6667, 0.1747], ["N", 0.8333, 0.1667, 0.1747], ["Ga", 0.0, 0.5, 0.2153], ["Ga", 0.1667, 0.8333, 0.2153], ["Ga", 0.0, 0.0, 0.2153], ["Ga", 0.1667, 0.3333, 0.2153], ["Ga", 0.3333, 0.6667, 0.2153], ["Ga", 0.3333, 0.1667, 0.2153], ["Ga", 0.5, 0.5, 0.2153], ["Ga", 0.6667, 0.8333, 0.2153], ["Ga", 0.5, 0.0, 0.2153], ["Ga", 0.6667, 0.3333, 0.2153], ["Ga", 0.8333, 0.6667, 0.2153], ["Ga", 0.8333, 0.1667, 0.2153], ["N", 0.1667, 0.6667, 0.2286], ["N", 0.3333, 1.0, 0.2286], ["N", 0.1667, 0.1667, 0.2286], ["N", 0.3333, 0.5, 0.2286], ["N", 0.5, 0.8333, 0.2286], ["N", 0.5, 0.3333, 0.2286], ["N", 0.6667, 0.6667, 0.2286], ["N", 0.8333, 1.0, 0.2286], ["N", 0.6667, 0.1667, 0.2286], ["N", 0.8333, 0.5, 0.2286], ["N", 0.0, 0.8333, 0.2286], ["N", 1.0, 0.3333, 0.2286], ["H", 0.3333, 1.0, 0.2497], ["H", 0.1667, 0.1667, 0.2497], ["H", 0.3333, 0.5, 0.2497], ["H", 0.5, 0.8333, 0.2497], ["H", 0.6667, 0.6667, 0.2497], ["H", 0.6667, 0.1667, 0.2497], ["H", 0.8333, 0.5, 0.2497], ["H", 0.0, 0.8333, 0.2497], ["H", 1.0, 0.3333, 0.2497], ["Sc", 0.8893, 0.9255, 0.9366], ["Sc", 0.4371, 0.4893, 0.8832], ["O", 0.2419, 0.5199, 0.7344], ["O", 0.75, 0.0271, 0.6713], ["Sc", 0.6089, 0.6382, 0.9434], ["O", 0.7967, 0.6515, 0.6177], ["O", 0.7485, 0.6224, 0.6726], ["O", 0.7682, 0.348, 0.8373], ["La", 0.2351, 0.6179, 0.9397], ["Sc", 0.8786, 0.306, 0.6429], ["Sc", 0.9071, 0.0217, 0.81], ["O", 0.9944, 0.8478, 0.9131], ["Sc", 0.111, 0.7497, 0.8232], ["La", 0.3573, 0.7684, 0.8743], ["La", 0.1091, 0.2923, 0.7606], ["N", 0.5722, 0.5438, 0.7348], ["N", 0.7159, 0.3433, 0.6533], ["O", 0.8196, 0.9026, 0.8455], ["Sc", 0.5754, 0.9199, 0.6479], ["O", 0.9435, 0.9296, 0.675], ["O", 0.8694, 0.5409, 0.7147], ["O", 0.023, 0.3255, 0.8893], ["N", 0.8705, 0.5337, 0.9023], ["O", 0.9509, 0.1563, 0.7247], ["La", 0.8618, 0.5604, 0.7614], ["O", 0.2843, 0.9517, 0.8202], ["N", 0.4034, 0.9506, 0.7511], ["N", 0.6948, 0.8466, 0.9572], ["Sc", 0.9547, 0.6574, 0.938], ["N", 0.0601, 0.0719, 0.9559], ["Sc", 0.2878, 0.2968, 0.9474], ["O", 0.4557, 0.51, 0.67], ["La", 0.1643, 0.9545, 0.653], ["Sc", 0.8652, 0.9843, 0.6416], ["O", 0.4585, 0.7956, 0.7932], ["N", 0.6326, 0.2255, 0.7226], ["N", 0.6667, 0.828, 0.6255], ["N", 0.638, 0.8527, 0.7283], ["N", 0.7883, 0.6342, 0.9576], ["La", 0.2923, 0.3544, 0.6413], ["O", 0.6764, 0.6189, 0.7904], ["Sc", 0.9375, 0.7451, 0.698], ["La", 0.6002, 0.9744, 0.9361], ["La", 0.5971, 0.728, 0.8223], ["N", 0.9037, 0.8246, 0.7339], ["N", 0.6331, 0.1048, 0.7903], ["O", 0.3877, 0.5947, 0.8504], ["Sc", 0.8204, 0.2768, 0.8013], ["O", 0.5503, 0.932, 0.8484], ["O", 0.3708, 0.8861, 0.9155], ["Sc", 0.6284, 0.6342, 0.6415], ["Sc", 0.5959, 0.9382, 0.7635], ["N", 0.0893, 0.0805, 0.7879], ["O", 0.8678, 0.153, 0.6192], ["La", 0.97, 0.4818, 0.8645], ["O", 0.5258, 0.0346, 0.6222], ["O", 0.4983, 0.4793, 0.6169], ["O", 0.155, 0.5899, 0.8185], ["La", 0.2352, 0.9884, 0.9295], ["Sc", 0.4702, 0.9635, 0.8131], ["La", 0.8227, 0.7064, 0.8772], ["Sc", 0.838, 0.9697, 0.708], ["O", 0.4103, 0.1516, 0.6732], ["N", 0.6224, 0.5704, 0.9047], ["O", 0.0344, 0.0129, 0.6204], ["N", 0.9464, 0.3927, 0.7652], ["O", 0.0292, 0.7018, 0.6637], ["N", 0.3118, 0.2783, 0.9057], ["Sc", 0.7095, 0.4865, 0.8224], ["La", 0.9492, 0.2773, 0.9368], ["O", 0.4738, 0.4627, 0.9632], ["O", 0.3674, 0.1649, 0.9616], ["O", 0.0823, 0.7398, 0.7783], ["N", 0.929, 0.2061, 0.8252], ["O", 0.033, 0.3952, 0.6693], ["Sc", 0.5202, 0.2003, 0.6393], ["La", 0.1519, 0.949, 0.7518], ["O", 0.3446, 0.1828, 0.62], ["O", 0.2053, 0.8216, 0.62], ["O", 0.7413, 0.8988, 0.7851], ["O", 0.9798, 0.4989, 0.9588], ["La", 0.6083, 0.4051, 0.6988], ["N", 0.2338, 0.4932, 0.6135], ["Sc", 0.8523, 0.5597, 0.6452], ["O", 0.6056, 0.5361, 0.8482], ["La", 0.7673, 0.1083, 0.8657], ["O", 0.8419, 0.0347, 0.9086], ["O", 0.4026, 0.7486, 0.9665], ["O", 0.2474, 0.2958, 0.847], ["La", 0.29, 0.1773, 0.8108], ["O", 0.6871, 0.1872, 0.9063], ["La", 0.2389, 0.6507, 0.7709], ["Sc", 0.4991, 0.4436, 0.771], ["Sc", 0.5439, 0.1819, 0.7615], ["O", 0.7611, 0.1522, 0.9651], ["La", 0.6542, 0.3807, 0.9201], ["O", 0.6504, 0.3756, 0.785], ["N", 0.3187, 0.4368, 0.791], ["O", 0.4126, 0.7965, 0.6719], ["O", 0.174, 0.9013, 0.704], ["La", 0.447, 0.6348, 0.7096], ["La", 0.1052, 0.1763, 0.8816], ["La", 0.1842, 0.6272, 0.6483], ["O", 0.3804, 0.2219, 0.7644], ["La", 0.4357, 0.9901, 0.7049], ["O", 0.9634, 0.4887, 0.6199], ["La", 0.8806, 0.3232, 0.7146], ["Sc", 0.7194, 0.7525, 0.754], ["N", 0.174, 0.3908, 0.9592], ["Sc", 0.2332, 0.4503, 0.8266], ["O", 0.139, 0.7245, 0.8648], ["O", 0.1466, 0.799, 0.9593], ["O", 0.9017, 0.6416, 0.8329], ["O", 0.3834, 0.6148, 0.9062]]}, "structure_after_r2scan": {"lattice_angstrom": [[9.567, 5.524, 0.0], [-9.567, 5.524, 0.0], [0.0, 0.0, 48.253]], "sites_fractional": [["Ga", 0.996, 0.4957, 0.5827], ["Ga", 0.1703, 0.8279, 0.5834], ["Ga", 0.0053, 0.002, 0.5827], ["Ga", 0.1719, 0.354, 0.5808], ["Ga", 0.3198, 0.6405, 0.5833], ["Ga", 0.3304, 0.1661, 0.5812], ["Ga", 0.5022, 0.4979, 0.579], ["Ga", 0.662, 0.8277, 0.5853], ["Ga", 0.4962, 0.9959, 0.5833], ["Ga", 0.6699, 0.3324, 0.5749], ["Ga", 0.8303, 0.6683, 0.5809], ["Ga", 0.8395, 0.1612, 0.5814], ["N", 0.1634, 0.6597, 0.5687], ["N", 0.3331, 0.9994, 0.5689], ["N", 0.1669, 0.1754, 0.5693], ["N", 0.342, 0.4989, 0.5643], ["N", 0.4913, 0.8247, 0.5714], ["N", 0.5013, 0.3286, 0.5672], ["N", 0.6657, 0.6685, 0.5676], ["N", 0.8316, 0.9915, 0.5689], ["N", 0.6686, 0.162, 0.5691], ["N", 0.8337, 0.5019, 0.5675], ["N", 0.004, 0.8331, 0.5695], ["N", 0.9966, 0.3325, 0.5676], ["Ga", 0.1667, 0.666, 0.5284], ["Ga", 0.3331, 0.9993, 0.5283], ["Ga", 0.1662, 0.1684, 0.5284], ["Ga", 0.3341, 0.5005, 0.5258], ["Ga", 0.4984, 0.8307, 0.5295], ["Ga", 0.4986, 0.3329, 0.5266], ["Ga", 0.6665, 0.6681, 0.5277], ["Ga", 0.8328, 0.9974, 0.5285], ["Ga", 0.6668, 0.164, 0.5274], ["Ga", 0.8355, 0.5022, 0.5269], ["Ga", 0.0013, 0.8338, 0.5286], ["Ga", 0.9998, 0.3336, 0.5276], ["N", 0.0, 0.5, 0.5144], ["N", 0.1667, 0.8333, 0.5144], ["N", 0.0, 0.0, 0.5144], ["N", 0.1667, 0.3333, 0.5144], ["N", 0.3333, 0.6667, 0.5144], ["N", 0.3333, 0.1667, 0.5144], ["N", 0.5, 0.5, 0.5144], ["N", 0.6667, 0.8333, 0.5144], ["N", 0.5, 0.0, 0.5144], ["N", 0.6667, 0.3333, 0.5144], ["N", 0.8333, 0.6667, 0.5144], ["N", 0.8333, 0.1667, 0.5144], ["Ga", 0.0, 0.5, 0.4738], ["Ga", 0.1667, 0.8333, 0.4738], ["Ga", 0.0, 0.0, 0.4738], ["Ga", 0.1667, 0.3333, 0.4738], ["Ga", 0.3333, 0.6667, 0.4738], ["Ga", 0.3333, 0.1667, 0.4738], ["Ga", 0.5, 0.5, 0.4738], ["Ga", 0.6667, 0.8333, 0.4738], ["Ga", 0.5, 0.0, 0.4738], ["Ga", 0.6667, 0.3333, 0.4738], ["Ga", 0.8333, 0.6667, 0.4738], ["Ga", 0.8333, 0.1667, 0.4738], ["N", 0.1667, 0.6667, 0.4606], ["N", 0.3333, 1.0, 0.4606], ["N", 0.1667, 0.1667, 0.4606], ["N", 0.3333, 0.5, 0.4606], ["N", 0.5, 0.8333, 0.4606], ["N", 0.5, 0.3333, 0.4606], ["N", 0.6667, 0.6667, 0.4606], ["N", 0.8333, 1.0, 0.4606], ["N", 0.6667, 0.1667, 0.4606], ["N", 0.8333, 0.5, 0.4606], ["N", 0.0, 0.8333, 0.4606], ["N", 1.0, 0.3333, 0.4606], ["Ga", 0.1667, 0.6667, 0.42], ["Ga", 0.3333, 1.0, 0.42], ["Ga", 0.1667, 0.1667, 0.42], ["Ga", 0.3333, 0.5, 0.42], ["Ga", 0.5, 0.8333, 0.42], ["Ga", 0.5, 0.3333, 0.42], ["Ga", 0.6667, 0.6667, 0.42], ["Ga", 0.8333, 1.0, 0.42], ["Ga", 0.6667, 0.1667, 0.42], ["Ga", 0.8333, 0.5, 0.42], ["Ga", 0.0, 0.8333, 0.42], ["Ga", 1.0, 0.3333, 0.42], ["N", 0.0, 0.5, 0.4067], ["N", 0.1667, 0.8333, 0.4067], ["N", 0.0, 0.0, 0.4067], ["N", 0.1667, 0.3333, 0.4067], ["N", 0.3333, 0.6667, 0.4067], ["N", 0.3333, 0.1667, 0.4067], ["N", 0.5, 0.5, 0.4067], ["N", 0.6667, 0.8333, 0.4067], ["N", 0.5, 0.0, 0.4067], ["N", 0.6667, 0.3333, 0.4067], ["N", 0.8333, 0.6667, 0.4067], ["N", 0.8333, 0.1667, 0.4067], ["Ga", 0.0, 0.5, 0.3662], ["Ga", 0.1667, 0.8333, 0.3662], ["Ga", 0.0, 0.0, 0.3662], ["Ga", 0.1667, 0.3333, 0.3662], ["Ga", 0.3333, 0.6667, 0.3662], ["Ga", 0.3333, 0.1667, 0.3662], ["Ga", 0.5, 0.5, 0.3662], ["Ga", 0.6667, 0.8333, 0.3662], ["Ga", 0.5, 0.0, 0.3662], ["Ga", 0.6667, 0.3333, 0.3662], ["Ga", 0.8333, 0.6667, 0.3662], ["Ga", 0.8333, 0.1667, 0.3662], ["N", 0.1667, 0.6667, 0.3529], ["N", 0.3333, 1.0, 0.3529], ["N", 0.1667, 0.1667, 0.3529], ["N", 0.3333, 0.5, 0.3529], ["N", 0.5, 0.8333, 0.3529], ["N", 0.5, 0.3333, 0.3529], ["N", 0.6667, 0.6667, 0.3529], ["N", 0.8333, 1.0, 0.3529], ["N", 0.6667, 0.1667, 0.3529], ["N", 0.8333, 0.5, 0.3529], ["N", 0.0, 0.8333, 0.3529], ["N", 1.0, 0.3333, 0.3529], ["H", 0.3333, 1.0, 0.3318], ["H", 0.1667, 0.1667, 0.3318], ["H", 0.3333, 0.5, 0.3318], ["H", 0.5, 0.8333, 0.3318], ["H", 0.6667, 0.6667, 0.3318], ["H", 0.6667, 0.1667, 0.3318], ["H", 0.8333, 0.5, 0.3318], ["H", 0.0, 0.8333, 0.3318], ["H", 1.0, 0.3333, 0.3318], ["Ga", 0.9988, 0.4983, 0.9992], ["Ga", 0.1537, 0.8201, 0.9984], ["Ga", 0.0145, 0.0128, 0.9951], ["Ga", 0.1598, 0.3404, 0.9967], ["Ga", 0.3437, 0.6796, 0.0013], ["Ga", 0.3387, 0.1649, 0.9986], ["Ga", 0.4913, 0.4973, 0.0011], ["Ga", 0.679, 0.8384, 0.9967], ["Ga", 0.499, 0.0004, 0.0077], ["Ga", 0.6701, 0.3439, 0.0053], ["Ga", 0.8212, 0.6571, 0.9981], ["Ga", 0.8229, 0.1603, 0.9995], ["N", 0.167, 0.6645, 0.0132], ["N", 0.3257, 0.9921, 0.0123], ["N", 0.1771, 0.1772, 0.0119], ["N", 0.3288, 0.5046, 0.0135], ["N", 0.5143, 0.842, 0.0146], ["N", 0.4991, 0.3334, 0.0138], ["N", 0.6605, 0.6655, 0.0131], ["N", 0.8414, 0.004, 0.0121], ["N", 0.6626, 0.172, 0.0149], ["N", 0.8387, 0.5032, 0.0149], ["N", 0.9932, 0.8321, 0.0112], ["N", 0.9907, 0.3287, 0.0126], ["Ga", 0.1663, 0.6662, 0.0534], ["Ga", 0.3294, 0.9987, 0.054], ["Ga", 0.1669, 0.1683, 0.0523], ["Ga", 0.3316, 0.4996, 0.0534], ["Ga", 0.5026, 0.8322, 0.0547], ["Ga", 0.4986, 0.3334, 0.0544], ["Ga", 0.6663, 0.6672, 0.0532], ["Ga", 0.8351, 0.9999, 0.0525], ["Ga", 0.6686, 0.1684, 0.0554], ["Ga", 0.836, 0.5024, 0.0547], ["Ga", 0.998, 0.8338, 0.0521], ["Ga", 0.9995, 0.3329, 0.053], ["N", 0.0, 0.5, 0.0671], ["N", 0.1667, 0.8333, 0.0671], ["N", 0.0, 0.0, 0.0671], ["N", 0.1667, 0.3333, 0.0671], ["N", 0.3333, 0.6667, 0.0671], ["N", 0.3333, 0.1667, 0.0671], ["N", 0.5, 0.5, 0.0671], ["N", 0.6667, 0.8333, 0.0671], ["N", 0.5, 0.0, 0.0671], ["N", 0.6667, 0.3333, 0.0671], ["N", 0.8333, 0.6667, 0.0671], ["N", 0.8333, 0.1667, 0.0671], ["Ga", 0.0, 0.5, 0.1076], ["Ga", 0.1667, 0.8333, 0.1076], ["Ga", 0.0, 0.0, 0.1076], ["Ga", 0.1667, 0.3333, 0.1076], ["Ga", 0.3333, 0.6667, 0.1076], ["Ga", 0.3333, 0.1667, 0.1076], ["Ga", 0.5, 0.5, 0.1076], ["Ga", 0.6667, 0.8333, 0.1076], ["Ga", 0.5, 0.0, 0.1076], ["Ga", 0.6667, 0.3333, 0.1076], ["Ga", 0.8333, 0.6667, 0.1076], ["Ga", 0.8333, 0.1667, 0.1076], ["N", 0.1667, 0.6667, 0.1209], ["N", 0.3333, 1.0, 0.1209], ["N", 0.1667, 0.1667, 0.1209], ["N", 0.3333, 0.5, 0.1209], ["N", 0.5, 0.8333, 0.1209], ["N", 0.5, 0.3333, 0.1209], ["N", 0.6667, 0.6667, 0.1209], ["N", 0.8333, 1.0, 0.1209], ["N", 0.6667, 0.1667, 0.1209], ["N", 0.8333, 0.5, 0.1209], ["N", 0.0, 0.8333, 0.1209], ["N", 1.0, 0.3333, 0.1209], ["Ga", 0.1667, 0.6667, 0.1615], ["Ga", 0.3333, 1.0, 0.1615], ["Ga", 0.1667, 0.1667, 0.1615], ["Ga", 0.3333, 0.5, 0.1615], ["Ga", 0.5, 0.8333, 0.1615], ["Ga", 0.5, 0.3333, 0.1615], ["Ga", 0.6667, 0.6667, 0.1615], ["Ga", 0.8333, 1.0, 0.1615], ["Ga", 0.6667, 0.1667, 0.1615], ["Ga", 0.8333, 0.5, 0.1615], ["Ga", 0.0, 0.8333, 0.1615], ["Ga", 1.0, 0.3333, 0.1615], ["N", 0.0, 0.5, 0.1747], ["N", 0.1667, 0.8333, 0.1747], ["N", 0.0, 0.0, 0.1747], ["N", 0.1667, 0.3333, 0.1747], ["N", 0.3333, 0.6667, 0.1747], ["N", 0.3333, 0.1667, 0.1747], ["N", 0.5, 0.5, 0.1747], ["N", 0.6667, 0.8333, 0.1747], ["N", 0.5, 0.0, 0.1747], ["N", 0.6667, 0.3333, 0.1747], ["N", 0.8333, 0.6667, 0.1747], ["N", 0.8333, 0.1667, 0.1747], ["Ga", 0.0, 0.5, 0.2153], ["Ga", 0.1667, 0.8333, 0.2153], ["Ga", 0.0, 0.0, 0.2153], ["Ga", 0.1667, 0.3333, 0.2153], ["Ga", 0.3333, 0.6667, 0.2153], ["Ga", 0.3333, 0.1667, 0.2153], ["Ga", 0.5, 0.5, 0.2153], ["Ga", 0.6667, 0.8333, 0.2153], ["Ga", 0.5, 0.0, 0.2153], ["Ga", 0.6667, 0.3333, 0.2153], ["Ga", 0.8333, 0.6667, 0.2153], ["Ga", 0.8333, 0.1667, 0.2153], ["N", 0.1667, 0.6667, 0.2286], ["N", 0.3333, 1.0, 0.2286], ["N", 0.1667, 0.1667, 0.2286], ["N", 0.3333, 0.5, 0.2286], ["N", 0.5, 0.8333, 0.2286], ["N", 0.5, 0.3333, 0.2286], ["N", 0.6667, 0.6667, 0.2286], ["N", 0.8333, 1.0, 0.2286], ["N", 0.6667, 0.1667, 0.2286], ["N", 0.8333, 0.5, 0.2286], ["N", 0.0, 0.8333, 0.2286], ["N", 1.0, 0.3333, 0.2286], ["H", 0.3333, 1.0, 0.2497], ["H", 0.1667, 0.1667, 0.2497], ["H", 0.3333, 0.5, 0.2497], ["H", 0.5, 0.8333, 0.2497], ["H", 0.6667, 0.6667, 0.2497], ["H", 0.6667, 0.1667, 0.2497], ["H", 0.8333, 0.5, 0.2497], ["H", 0.0, 0.8333, 0.2497], ["H", 1.0, 0.3333, 0.2497], ["Sc", 0.8897, 0.9438, 0.9359], ["Sc", 0.4542, 0.5205, 0.8855], ["O", 0.2235, 0.5113, 0.7344], ["O", 0.739, 0.0299, 0.6702], ["Sc", 0.6203, 0.631, 0.9452], ["O", 0.7896, 0.6465, 0.6179], ["O", 0.7379, 0.6132, 0.6728], ["O", 0.729, 0.3363, 0.8385], ["La", 0.2237, 0.5765, 0.9373], ["Sc", 0.8576, 0.2912, 0.6445], ["Sc", 0.8813, 0.0126, 0.8111], ["O", 0.9573, 0.8217, 0.9167], ["Sc", 0.08, 0.7398, 0.823], ["La", 0.3095, 0.7483, 0.8729], ["La", 0.0911, 0.2784, 0.7609], ["N", 0.5525, 0.5372, 0.7347], ["N", 0.6973, 0.3344, 0.6523], ["O", 0.7877, 0.8863, 0.8462], ["Sc", 0.5622, 0.9124, 0.6483], ["O", 0.9234, 0.9185, 0.6751], ["O", 0.849, 0.5315, 0.7162], ["O", 0.0741, 0.4018, 0.8922], ["N", 0.8479, 0.4765, 0.9081], ["O", 0.9343, 0.1472, 0.7248], ["La", 0.8371, 0.5487, 0.7634], ["O", 0.254, 0.9385, 0.8212], ["N", 0.3776, 0.9478, 0.7518], ["N", 0.6991, 0.8378, 0.9574], ["Sc", 0.9261, 0.6283, 0.9397], ["N", 0.0687, 0.0505, 0.9569], ["Sc", 0.2856, 0.2902, 0.9479], ["O", 0.4479, 0.5036, 0.6701], ["La", 0.1468, 0.9434, 0.6545], ["Sc", 0.8552, 0.983, 0.6419], ["O", 0.4348, 0.7872, 0.7916], ["N", 0.6098, 0.2148, 0.7237], ["N", 0.6584, 0.8247, 0.6256], ["N", 0.6189, 0.8467, 0.7283], ["N", 0.7568, 0.5736, 0.9627], ["La", 0.288, 0.3487, 0.6412], ["O", 0.6442, 0.6067, 0.7906], ["Sc", 0.921, 0.7338, 0.699], ["La", 0.5597, 0.9306, 0.9356], ["La", 0.5644, 0.716, 0.8221], ["N", 0.8821, 0.8188, 0.7338], ["N", 0.6033, 0.0938, 0.7913], ["O", 0.3627, 0.5815, 0.8526], ["Sc", 0.7874, 0.2634, 0.8032], ["O", 0.5078, 0.9043, 0.8475], ["O", 0.3475, 0.8802, 0.9128], ["Sc", 0.6217, 0.63, 0.6419], ["Sc", 0.5771, 0.9333, 0.7637], ["N", 0.0626, 0.0714, 0.7891], ["O", 0.8659, 0.1535, 0.6189], ["La", 0.9377, 0.4685, 0.8639], ["O", 0.5183, 0.0275, 0.6219], ["O", 0.4915, 0.4783, 0.6167], ["O", 0.1415, 0.5928, 0.8231], ["La", 0.2069, 0.964, 0.9313], ["Sc", 0.4368, 0.9478, 0.8123], ["La", 0.8253, 0.7139, 0.8753], ["Sc", 0.8226, 0.96, 0.7085], ["O", 0.3878, 0.137, 0.673], ["N", 0.6406, 0.5809, 0.9058], ["O", 0.0252, 0.0097, 0.6208], ["N", 0.9255, 0.3815, 0.7673], ["O", 0.0168, 0.6916, 0.6645], ["N", 0.3372, 0.3185, 0.9067], ["Sc", 0.6741, 0.4746, 0.8228], ["La", 0.8913, 0.2897, 0.9317], ["O", 0.4552, 0.4684, 0.9633], ["O", 0.3762, 0.1661, 0.9606], ["O", 0.0598, 0.7279, 0.7787], ["N", 0.8882, 0.1892, 0.8287], ["O", 0.0087, 0.3911, 0.6709], ["Sc", 0.5028, 0.1867, 0.6399], ["La", 0.1305, 0.94, 0.7527], ["O", 0.3385, 0.1809, 0.6192], ["O", 0.1947, 0.8157, 0.6206], ["O", 0.719, 0.892, 0.7854], ["O", 0.984, 0.4976, 0.9609], ["La", 0.5925, 0.4001, 0.6997], ["N", 0.2265, 0.4888, 0.6133], ["Sc", 0.8404, 0.5499, 0.6456], ["O", 0.5919, 0.5436, 0.8504], ["La", 0.7301, 0.0703, 0.8654], ["O", 0.8735, 0.0666, 0.906], ["O", 0.381, 0.7462, 0.9653], ["O", 0.2031, 0.2703, 0.8449], ["La", 0.2636, 0.1645, 0.8117], ["O", 0.6641, 0.1569, 0.9074], ["La", 0.2135, 0.6337, 0.7716], ["Sc", 0.471, 0.4352, 0.7708], ["Sc", 0.5148, 0.173, 0.7619], ["O", 0.7454, 0.1305, 0.9643], ["La", 0.6069, 0.3523, 0.9176], ["O", 0.618, 0.3631, 0.7856], ["N", 0.2979, 0.4383, 0.7923], ["O", 0.3988, 0.7849, 0.6715], ["O", 0.1512, 0.8919, 0.7044], ["La", 0.4292, 0.6277, 0.7096], ["La", 0.1124, 0.2191, 0.8868], ["La", 0.1686, 0.6154, 0.6492], ["O", 0.3502, 0.2162, 0.7637], ["La", 0.4172, 0.981, 0.7061], ["O", 0.9498, 0.4761, 0.6202], ["La", 0.8595, 0.3132, 0.7167], ["Sc", 0.6978, 0.7447, 0.7543], ["N", 0.1533, 0.3648, 0.958], ["Sc", 0.2106, 0.4426, 0.8282], ["O", 0.0789, 0.7213, 0.8661], ["O", 0.1227, 0.7839, 0.9605], ["O", 0.8696, 0.6232, 0.8288], ["O", 0.4226, 0.6659, 0.9075]]}, "definitions": "The barrier for holes is the channel's valence edge less the insulator's, and that for electrons is the insulator's conduction edge less the channel's. By our own rule, the glass's valence edge passes over one filled level for every 20 anions, which in oxides usually puts it 0.2 to 0.7 eV under the highest, and with nitrogen can put it further. Its conduction edge passes over up to as many empty levels that are spread over fewer than ten atoms.", "run_times": ["r²SCAN and HSE06 on the channel's crystal (4 atoms): 11 s on 16 vCPUs (Intel Xeon).", "melt, quench and vibrations of the glass with PET-MAD, 6 runs (97 atoms): 1,672 to 2,139 s each on 4 vCPUs (AMD EPYC).", "r²SCAN relaxation of the glass in the DFT code, 6 runs (97 atoms): 268 to 889 s each on 16 vCPUs (AMD EPYC).", "levels of the glass in the DFT code, once with HSE06 and twice with dielectric-dependent PBE0, 6 runs (97 atoms): 283 to 752 s each on 16 vCPUs (AMD EPYC).", "melt and quench of the insulator on the channel with PET-MAD, 10 runs (282 atoms): 1,044 to 1,842 s each on 16 vCPUs (AMD EPYC, Intel Xeon).", "r²SCAN relaxation of the stack in the DFT code, 10 runs (372 atoms): 539 to 1,372 s each on 16 vCPUs (AMD EPYC, Intel Xeon)."]}